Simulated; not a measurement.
{"formula": "Ag3Au7Zn2", "space_group": "P2/m", "property": "plasma frequency and Fermi velocity", "method": {"name": "r²SCAN", "program": "The DFT code and BoltzTraP2 26.3.1", "known_error": "In our tests on 28 metals, its plasma frequencies missed the measured ones by 13% in the median and were mostly too high, most of all in the magnets Fe and FeSn, at 1.7 and 2.6 times the measured."}, "notes": ["BoltzTraP2 interpolated the bands from 1952 irreducible k-points. The sums over the Fermi surface are at 300 K, without spin–orbit coupling. The plasma frequency is Drude's, unscreened. All electrons are taken to have one mean free path λ, which isn't calculated. Correlations that make electrons heavier are left out."], "values": {"plasma_frequency_eV": 6.39, "rms_fermi_velocity_1e5_m_per_s": 10.0, "resistivity_times_mean_free_path_1e-16_ohm_m2": 12.8, "lowest_plasma_frequency_eV": 4.74, "highest_plasma_frequency_eV": 7.23, "resistivity_times_mean_free_path_along_best_axis_1e-16_ohm_m2": 10.1, "resistivity_times_mean_free_path_along_worst_axis_1e-16_ohm_m2": 22.8}, "structure": {"cell": {"a": 4.728, "b": 2.859, "c": 15.702, "beta": 94.1}, "sites": [["Ag", "1a", 0, 0, 0], ["Ag", "2n", 0.2775, 0.5, 0.6204], ["Au", "1e", 0.5, 0.5, 0], ["Au", "2m", 0.2351, 0, 0.451], ["Au", "2m", 0.2549, 0, 0.7859], ["Au", "2n", 0.2252, 0.5, 0.1503], ["Zn", "2m", 0.2593, 0, 0.2922]], "relaxed_in": "r²SCAN", "starting_structure": "a calculated one from the Alexandria database"}, "ground_state": {"method": "r²SCAN", "program": "dft", "energy_above_hull_meV_per_atom": 71, "magnetic_order": "none"}, "notes_on_the_results": {"notes": ["The plasma frequency is 7.23 eV at 8° from a, 6.92 along b and 4.74 at 8° from the normal to the ab plane, with a root mean square of 6.39. On their own k-mesh, these sums have 0.28 states per eV and atom at the Fermi level.", "The resistivity times λ is 10.1 × 10⁻¹⁶ Ω m² along b, 11.0 at 8° from a and 22.8 at 8° from the normal to the ab plane, with a harmonic mean of 12.8."]}, "run_times": {"this_property": ["r²SCAN single point with band energies, 10 runs (12 atoms, 224 k-points): from 23 s (bands at 99 k-points) to 56 s (bands at 651 k-points) on 16 vCPUs, summing to 5.8 min.", "BoltzTraP2, band interpolation and Boltzmann transport, 4 runs (12 atoms, 11 bands): from 17 s (99 irreducible k-points) to 33 s (1,952 irreducible k-points) on 4 vCPUs (AMD EPYC), summing to 96 s.", "Together these used 99 vCPU-minutes."]}}